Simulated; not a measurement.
{"formula": "Au14SnGe", "space_group": "Amm2", "property": "relaxed structure and formation energy", "method": {"name": "r²SCAN", "program": "dft", "known_error": "On alloys and other crystals with few anions or none in our tests, it missed measured formation enthalpies by 0.05 eV per atom and volumes by 1.5% on average. Its competing phases and elements may have used any of our builds. Put on one zero, their energies agreed within 0.13 meV per atom in nine of ten, but about one magnetic run in fifty ended in another state."}, "notes": ["A learned potential took the relaxation's first steps, and DFT finished it. No distortion of lower symmetry was looked for, except any that an order of spins or orbitals brings, so the crystal may be unstable against one.", "The values with spin–orbit coupling rest on a further run, with no atom moved. All the others leave it out.", "The hull is built from a list of measured and predicted phases of these elements, in the same method. Most of those were relaxed by a learned potential and then loosely by DFT, which in a few left the potential's cell as it was.", "In our tests the cohesive energies of 22 transition metals missed by 0.4 eV per atom on average, and a compound carries its elements' errors in proportion.", "The states at the Fermi level are averaged over about 0.1 eV.", "A label such as Au1 counts that element's sites, in the structure's order.", "The formation energy is relative to fcc Au, grey Sn and diamond Ge.", "Our list of phases has no other structure of this formula, so none was compared.", "r²SCAN puts grey tin, the reference for Sn, about 0.1 eV per atom too far below white tin, the metal (against the real difference in Mehl et al., arXiv:2010.07168). So a metal's formation energy can be about 0.1 eV too high for each Sn atom, as our fit to measured intermetallics also finds, with a wide scatter. That changes its energy above the hull only where elemental Sn is a competing phase."], "values": {"formation_energy_eV_per_atom": 0.049, "energy_above_hull_meV_per_atom": 65, "cohesive_energy_eV_per_atom": 3.39, "band_gap_eV": 0.0, "states_at_fermi_level_per_eV_per_atom": 0.27, "unenhanced_sommerfeld_coefficient_mJ_per_K2_per_mol_of_atoms": 0.64, "density_g_per_cm3": 17.07, "volume_Å3_per_atom": 17.93, "magnetic_order": "none", "formation_energy_with_spin_orbit_eV_per_atom": 0.053, "band_gap_with_spin_orbit_eV": 0.0, "states_at_fermi_level_with_spin_orbit_per_eV_per_atom": 0.28, "dimensions_of_bonding": 3, "is_polar": true, "nearest_neighbours_Å": {"Au–Ge": 2.9, "Au–Au": 2.91, "Au–Sn": 2.91}, "neighbours": {"Au1, Au2 and Au5": "12 Au at 2.91 to 2.98 Å [anticuboctahedron]", "Au3": "11 Au at 2.92 to 2.96 Å and 1 Sn at 2.96 Å [anticuboctahedron]", "Au4": "1 Ge at 2.90 Å and 11 Au (2 at 2.92, 7 at 2.94 and 2 at 2.96 Å) [anticuboctahedron]", "Au6": "2 Sn at 2.91 and 2.95 Å, 2 Ge at 2.91 and 2.94 Å and 8 Au at 2.93 to 2.99 Å [anticuboctahedron]", "Au7": "10 Au at 2.91 to 2.98 Å, 1 Sn at 2.96 Å and 1 Ge at 2.97 Å [anticuboctahedron]", "Sn": "10 Au (2 at 2.91, 2 at 2.95 and 6 at 2.96 Å) and 2 Ge at 2.96 Å [anticuboctahedron]", "Ge": "10 Au at 2.90 to 2.97 Å and 2 Sn at 2.96 Å [anticuboctahedron]"}, "lowest_mixture_of_other_formulas": [{"formula": "Au", "share_of_atoms": 0.812}, {"formula": "AuSn", "space_group": "P6_3/mmc", "share_of_atoms": 0.125, "formation_energy_eV_per_atom": -0.13, "structure_is_from": "the Materials Project"}, {"formula": "Ge", "share_of_atoms": 0.062}], "energy_above_that_mixture_meV_per_atom": 65}, "structure": {"cell": {"a": 9.589, "b": 5.923, "c": 10.103}, "sites": [["Au", "2a", 0, 0, 0], ["Au", "2a", 0, 0, 0.5003], ["Au", "4c", 0.2479, 0, 0.1676], ["Au", "4c", 0.251, 0, 0.6668], ["Au", "4d", 0, 0.2488, 0.7487], ["Au", "4e", 0.5, 0.2477, 0.2513], ["Au", "8f", 0.2474, 0.2481, 0.4171], ["Sn", "2b", 0.5, 0, 0.9985], ["Ge", "2b", 0.5, 0, 0.5041]], "relaxed_in": "r²SCAN", "before_relaxation": {"source": "a calculated one from the Alexandria database", "space_group": "Amm2", "cell": {"a": 9.6, "b": 6.043, "c": 10.209}, "sites": [["Au", "2a", 0, 0, 0], ["Au", "2a", 0, 0, 0.4995], ["Au", "4c", 0.2479, 0, 0.1696], ["Au", "4c", 0.2512, 0, 0.6686], ["Au", "4d", 0, 0.2481, 0.7483], ["Au", "4e", 0.5, 0.2475, 0.2505], ["Au", "8f", 0.2478, 0.2477, 0.4192], ["Sn", "2b", 0.5, 0, 0.9976], ["Ge", "2b", 0.5, 0, 0.5023]]}}, "notes_on_the_results": {"notes": ["No lower state came from starting with parallel spins."]}, "run_times": {"relaxation_and_ground_state": ["The learned potential PET-MAD, first guess at the structure, which DFT may not use (16 atoms): 15 s on 4 vCPUs (Intel Xeon).", "r²SCAN single point, 2 runs (16 atoms): 36 s (32 k-points, spin-polarised) and 41 s (120 k-points, light settings) on 4 vCPUs (Intel Xeon).", "r²SCAN single point, 3 runs (16 atoms): from 27 s (120 k-points, spin-polarised, light settings) to 66 s (864 k-points) on 16 vCPUs (Intel Xeon), summing to 2.3 min.", "r²SCAN relaxation, 2 runs (16 atoms): 50 s (144 k-points, 6 steps) and 3.5 min (864 k-points, 8 steps) on 16 vCPUs (Intel Xeon).", "r²SCAN single point with band energies (16 atoms, 180 k-points, bands at 178 k-points): 47 s on 16 vCPUs (Intel Xeon).", "r²SCAN single point with density of states (16 atoms, 75 k-points, 600-point k-mesh for the density of states): 21 s on 16 vCPUs (Intel Xeon).", "r²SCAN+SOC single point with density of states (16 atoms, 75 k-points, 600-point k-mesh for the density of states): 2.1 min on 16 vCPUs (Intel Xeon).", "Together these used 2.7 vCPU-hours."]}}